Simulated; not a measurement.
{"material": "amorphous As₁₅Ge₆S₇₉", "nominal_atomic_percent": {"As": 15.0, "Ge": 6.0, "S": 79.0}, "how_its_cells_were_made": "A learned potential (a NEP) cooled 6 melts of about 100 atoms (starting temperature 1200 K) at 0.7 K/ps, under 0.3 GPa, and another, PET-MAD, annealed them. VASP, in r²SCAN+rVV10 without spin, then relaxed each glass's atoms and volume at 0 K. The melts were cooled under a load, which was chosen to bring six trial glasses near their measured densities. So fast a quench leaves more disorder than a real glass has, and the composition may really crystallise or unmix.", "cell": "Number 3 of 6. One cell's values scatter about the glass's.", "atoms_in_the_cell": {"As": 16, "Ge": 6, "S": 81}, "structure": {"method": "A learned potential's quench, last relaxed in r²SCAN+rVV10 by our DFT code.", "cubic_cell_side_angstrom": 14.071, "positions_angstrom": {"As": [[10.62, 7.07, 5.4], [10.8, 10.42, 13.07], [7.16, 1.16, 11.62], [7.72, 0.33, 0.98], [0.75, 13.8, 3.41], [11.31, 0.38, 3.15], [1.27, 0.54, 0.31], [5.55, 8.96, 2.41], [4.51, 1.46, 2.01], [7.95, 5.56, 0.33], [2.17, 10.04, 9.64], [2.18, 13.33, 7.96], [0.84, 6.15, 10.75], [8.47, 4.07, 7.98], [0.85, 11.76, 12.47], [9.87, 8.58, 1.41]], "Ge": [[5.22, 4.66, 8.62], [10.31, 11.73, 9.82], [5.42, 12.55, 6.82], [9.67, 3.7, 12.1], [5.82, 12.48, 3.34], [7.45, 10.94, 9.29]], "S": [[9.69, 3.78, 6.09], [6.89, 10.12, 12.49], [10.25, 2.49, 3.1], [0.9, 4.62, 7.88], [12.86, 6.19, 11.78], [0.93, 9.09, 7.92], [13.36, 1.91, 7.14], [2.77, 10.49, 12.62], [12.99, 9.15, 8.17], [13.16, 4.0, 7.16], [5.42, 14.01, 8.53], [6.52, 7.45, 8.18], [2.86, 3.89, 3.44], [14.01, 9.21, 4.75], [2.16, 5.74, 12.61], [10.96, 3.87, 10.26], [6.52, 6.88, 13.22], [12.43, 7.07, 8.22], [10.48, 7.14, 7.69], [13.29, 1.43, 3.43], [13.21, 1.09, 13.71], [7.81, 8.3, 12.38], [12.86, 9.24, 13.11], [11.69, 12.32, 8.13], [1.97, 8.98, 4.6], [0.99, 1.58, 6.04], [8.64, 6.78, 2.08], [9.32, 9.74, 9.59], [12.6, 4.71, 2.27], [0.45, 12.8, 1.38], [2.59, 3.74, 12.61], [11.9, 7.95, 2.39], [10.41, 0.42, 5.29], [6.07, 0.37, 13.48], [6.44, 3.57, 7.09], [6.26, 13.75, 5.14], [3.26, 12.05, 6.44], [12.76, 6.57, 1.22], [3.35, 8.84, 1.61], [0.51, 11.46, 10.27], [9.84, 5.69, 13.08], [2.19, 13.65, 12.59], [11.49, 12.14, 11.62], [4.08, 13.31, 2.22], [6.61, 10.68, 7.23], [10.94, 11.43, 0.87], [9.48, 12.72, 5.66], [2.32, 7.75, 2.97], [3.99, 2.31, 4.09], [12.52, 8.17, 11.36], [10.88, 3.64, 1.57], [8.9, 8.49, 4.81], [4.04, 4.91, 2.08], [13.29, 10.66, 3.49], [0.99, 4.08, 9.87], [4.54, 7.83, 7.86], [7.48, 3.42, 11.83], [9.06, 5.42, 5.05], [3.79, 13.28, 9.56], [8.39, 12.92, 9.65], [10.88, 11.41, 6.48], [4.48, 3.56, 11.86], [0.18, 3.92, 0.98], [13.34, 12.44, 4.52], [3.84, 5.95, 7.33], [7.56, 12.34, 1.97], [2.22, 8.82, 11.58], [5.42, 7.38, 4.03], [2.56, 1.43, 7.37], [10.14, 1.88, 13.35], [8.82, 1.92, 8.64], [6.71, 1.66, 2.51], [5.83, 10.36, 10.73], [4.42, 2.96, 9.88], [9.28, 0.48, 12.1], [13.43, 3.12, 13.42], [5.73, 5.62, 3.01], [10.78, 2.06, 9.29], [9.6, 9.78, 3.38], [5.27, 10.46, 4.11], [6.39, 6.18, 9.8]]}}, "density": {"method": "The volume that VASP's r²SCAN+rVV10 gave after the learned potential's quench.", "known_error": "It was about 4% under the measured density in 32 chalcogenide glasses and films.", "g_per_cm3": 2.52}, "thermal_conductivity": {"method": "Calculated by the harmonic theory of Allen and Feldman, in r²SCAN+rVV10 without spin, by our plane-wave PAW DFT code. That relaxed the cell's atoms again at its volume, to 0.003 eV/Å, and found its force constants by perturbation theory, at 300 eV and Γ. They were interpolated to 4×4×4 wavevectors, with the long-ranged forces of the Born charges. A mode's diffusivity sums its couplings to the others by the heat flux, and we gave that sum's delta function a Gaussian's standard deviation of 0.59 meV, which is four spacings of the lower half of the modes. The modes have Bose–Einstein statistics, and the structure is frozen at every temperature. Anharmonicity, the long free paths of sound waves, any electrons' heat and a film's interfaces are left out.", "known_error": "It usually reads low, and it failed its check on changes. For about 35 chalcogenide glasses and films at room temperature, it gave a median of about 0.75 of the measured value, and 0.6 to 1.15 for eight in ten. Most bulk selenides read about 0.7, as did Ge₂Sb₂Te₅, the best-measured film, while one laboratory's films and two Te-rich glasses mostly read high. It followed the changes among bulk Ge–Ga–Se glasses, but among like tellurides it did worse than assuming none. Other temperatures are unchecked, and many such glasses soften or crystallise below 600 K.", "at_300_k_w_per_m_k": 0.181, "along_x_y_and_z_at_300_k_w_per_m_k": [0.14, 0.217, 0.185], "by_temperature_w_per_m_k": {"100 K": 0.156, "150 K": 0.169, "200 K": 0.175, "250 K": 0.179, "300 K": 0.181, "400 K": 0.183, "500 K": 0.184, "600 K": 0.184}}, "dielectric_response": {"method": "Perturbation theory in r²SCAN+rVV10 by our DFT code, on one shifted k-point, with the ions' part from the harmonic modes at Γ. One soft mode can dominate that part in a cell.", "known_error": "These weren't checked against measurements, and defect levels in a quenched cell's gap can inflate them. In 99 chalcogenide cells the electronic constant was a median 6% above that of a method in VASP, and the static one 9%.", "electronic_dielectric_constant": 5.25, "static_dielectric_constant": 7.12, "mean_born_charges_e": {"As": 1.74, "Ge": 2.56, "S": -0.53}}, "run_times": ["r²SCAN+rVV10 relaxation, perturbation theory with a field and Allen–Feldman sums in our DFT code (103 atoms): 605 s on 16 vCPUs (AMD EPYC)."]}